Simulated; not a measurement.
{"formula": "CdGa2O4", "space_group": "Fd-3m", "property": "electric field gradients and quadrupole couplings", "method": {"name": "r²SCAN", "program": "dft", "known_error": "In our tests on 74 crystals, 83 quadrupole couplings of various elements lay typically 10% from the measured ones, and within 25% four times in five, though small ones can be far off."}, "notes": ["The gradients are for atoms at rest. Vzz is the tensor's principal value of largest size. A coupling is the size of eQVzz/h, for the isotope's tabulated quadrupole moment Q (Stone, IAEA, INDC(NDS)-0833, 2021).", "The remaining notes are on the crystal's structure and ground state.", "The gap of an oxide of Zn, Cd, In or tetravalent Sn in r²SCAN is often half the real one."], "caution": "The crystal's structure or ground state is in some doubt; see the notes after the results.", "values": {"sites": {"Cd": {"Vzz_1e21_V_per_m2": 0.0}, "Ga": {"Vzz_1e21_V_per_m2": -3.84, "asymmetry": 0.0, "Vzz_axis": "along ⟨111⟩", "isotope": "69Ga", "quadrupole_coupling_size_MHz": 15.9, "highest_NQR_line_MHz": 7.93}, "O": {"Vzz_1e21_V_per_m2": -0.96, "asymmetry": 0.0, "isotope": "17O", "quadrupole_coupling_size_MHz": 0.591, "highest_NQR_line_MHz": 0.177}}}, "structure": {"origin_choice": 2, "cell": {"a": 8.613}, "sites": [["Cd", "8a", 0.125, 0.125, 0.125], ["Ga", "16d", 0.5, 0.5, 0.5], ["O", "32e", 0.2681, 0.2681, 0.2681]], "relaxed_in": "r²SCAN", "starting_structure": "a calculated one from the Materials Project"}, "ground_state": {"method": "r²SCAN", "program": "dft", "energy_above_hull_meV_per_atom": 0, "magnetic_order": "none"}, "notes_on_the_results": {"notes": ["Among the atoms of Ga, Vzz lies along 4 different directions.", "By Löwdin's projections, Ga's p orbital along the axis of Vzz holds 0.43 electrons, and the two across it 0.44 each on average. These counts move charge from anions to cations, so they compare only between sites with like neighbours, and to about 0.03 electron. In our tests an imbalance of under 0.2 electron followed the gradient poorly.", "The remaining notes are on the crystal's structure and ground state.", "Learned potentials relaxed some other structures of this formula and put them higher, and DFT didn't calculate them, so one may still be lower."]}, "run_times": {"this_property": ["r²SCAN single point with electric field gradients (14 atoms, 6×6×6 k-mesh): 8 s on 4 vCPUs (Intel Xeon).", "r²SCAN single point (14 atoms, 6×6×6 k-mesh): 9 s on 4 vCPUs (AMD EPYC).", "Together these used 68 vCPU-seconds."]}}